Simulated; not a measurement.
{"material": "A free film of polar orthorhombic (Pca2₁) HfO2 with (001) faces, 4 layers of cations thick, at its crystal's own lattice, with 1 × (OH⁻ added on the polarisation's positive face and H⁺ added on its negative one) in the cell", "series": ["A free film of polar orthorhombic (Pca2₁) HfO2 with (001) faces, at its crystal's own lattice, with 1 × (OH⁻ added on the polarisation's positive face and H⁺ added on its negative one) in the cell. What changes is the thickness.", "A free film of polar orthorhombic (Pca2₁) HfO2 with (001) faces, 4 layers of cations thick, at its crystal's own lattice. What changes is what cancels the polarisation's bound charge.", "A free film of a compound in the phase polar orthorhombic (Pca2₁) with (001) faces, 4 layers of cations thick, at its crystal's own lattice, with 1 × (OH⁻ added on the polarisation's positive face and H⁺ added on its negative one) in the cell. What changes is the compound."], "method": "Plane-wave PAW DFT in VASP 6.6.1, with static nuclei and a 600 eV cutoff, on a neutral periodic film of Hf8O17H2 with 14 Å of vacuum and a dipole correction. It was cut from the crystal's r²SCAN+rVV10 structure (indexed on a cell of 5.225, 5.015 and 5.038 Å at 90.0°, 90.0° and 90.0°), with a face of 5.015 × 5.225 Å at 90.0°. Energies are on a 2×2 k-mesh that is shifted off Γ. Levels are on a 2×2 one with Γ, which can miss a band's edge, and so are HSE06's energies, as differences from r²SCAN+rVV10's. One-shot HSE06 is HSE06's energy and levels on r²SCAN+rVV10's orbitals, without self-consistency. There is no vibrational energy, substrate or electrode. The learned potential PET-MAD, with an electrostatic term of ours, relaxed 792 arrangements of a face on 1 cut of the crystal, with the inside held, and then 47 whole films. With its steps, r²SCAN+rVV10 relaxed 2 structures, and this is the lowest that keeps the phase. The others ended +0.02 eV from it. No larger cell was searched, and no other phase unless the film fell into it. Every atom was free, with no symmetry. The other functionals' values are single points on that structure and on its crystal's. By our own marks, a film keeps its phase if at most a twentieth of its middle layers' bonds break, as few are new, and as vectors they lie within 0.35 Å of the crystal's on average. A bond that moves by over 1.2 Å counts as broken.", "known_errors": ["We have no measured energy for this sort of ending.", "The crystals' ionisation energies in HSE06, one-shot or self-consistent, against 9 from photoemission on oxides and GaN: 7% off on average (our mark is 10%), and 3 are too large in size; the changes between them are 71% off (mark 50%), and 24 of 27 go the right way. This missed our marks.", "A search with twice the effort, from another seed, found a lower form, by over 0.02 J/m², in 3 of 34 films with an ending or moved ions that keep their phase. The largest gain was 0.09 J/m², or 8% of their mean surface energy.", "The records give the forms so found, but a film with no such start may have missed as much.", "With hydrogen on the faces, the levels depend on which of several nearly tied arrangements is lowest. In 33 of our first 94 watered films with several forms, those within 0.1 eV of each other differed by over 0.5 eV in the vacuum's step, and by up to 1.9 eV, or 30% of an ionisation energy.", "In PBEsol, Quantum ESPRESSO's energies for each area differ from VASP's by 1.1% on average, in 82 of our bare films.", "On average over the 348 of our bare HfO2 films that had both, one-shot HSE06 differs from self-consistent HSE06 by 0.3% in the energy for each area, +0.05 eV (+0.6%) in the ionisation energy and +0.13 eV (+2.5%) in the gap.", "Another code, our DFT code, with its own PAW files, puts the polar, antipolar and tetragonal crystals' r²SCAN+rVV10 energies over the monoclinic's within 2.1 meV per cation of VASP's, and within 3.5%."], "doubts": ["Some of these results are doubtful; see the notes after them."], "thickness_at_the_crystal's_density_nm": 1.01, "r²SCAN+rVV10_phase": "Of the 42 bonds that its middle has as cut, it has broken 0, and it has made 0 new. As vectors they lie 0.15 Å from the crystal's. The coordination there is 6.7. So it keeps its phase.", "energies": {"about": "The film's energy over that of its crystal and the gases, for the area of its two faces, so it's their mean. The cell takes up 1 H2O, as free molecules at 0 K.", "surface_energy_J_per_m2": {"r²SCAN+rVV10": 1.549, "r²SCAN": 1.35, "PBEsol": 1.252, "LDA": 1.353, "one-shot HSE06": 1.264, "HSE06": 1.259, "spread_as_percent_of_the_main_value": 19}, "the_compound's_usual_phase": "monoclinic (P2₁/c)", "the_film's_energy_over_that_phase's_crystal_and_the_gases_meV_per_cation": {"r²SCAN+rVV10": 678.2, "r²SCAN": 613.6, "PBEsol": 571.8, "LDA": 601.8, "one-shot HSE06": 588.5, "HSE06": 587.1}, "its_own_crystal's_part_of_that_meV_per_cation": {"r²SCAN+rVV10": 44.8, "r²SCAN": 61.7, "PBEsol": 60.0, "LDA": 48.6, "one-shot HSE06": 71.9, "HSE06": 72.4}, "energy_of_the_change_from_the_bare_film_eV": {"for": "each pair of charges", "r²SCAN+rVV10": -1.329, "r²SCAN": -0.925, "PBEsol": -1.236, "LDA": -2.165, "one-shot HSE06": -0.567, "HSE06": -0.57, "methods_agree_on_the_sign": "yes"}}, "r²SCAN+rVV10_stress": {"about": "The film's stress beyond its crystal's, as the mean of its two faces. It's positive where a face would shrink, and x is along the cell's first axis.", "surface_stress_N_per_m": {"xx": 1.83, "yy": -0.61, "xy": 2.7}}, "r²SCAN+rVV10_polarisation": {"the_crystal's_bound_charge_by_formal_charges": "0.91 e on each face of the cell (56 μC/cm²), positive on the bottom", "opposite_charge_of_the_moved_ions_e": 1, "cations'_mean_shift_against_the_anions_along_x_y_and_the_normal_A": {"in_the_crystal": [0.0, 0.0, -0.287], "in_the_film's_middle": [0.018, -0.006, -0.324]}, "about_that_shift": "The film's is the crystal's, plus the mean change in each middle cation's offset from the centre of the 8 anions that are its nearest in the unstrained crystal.", "that_shift_in_the_middle_along_the_crystal's_as_percent_of_it": 113}, "levels_eV": {"the_top's_vacuum_over_the_bottom's": {"r²SCAN+rVV10": 0.03, "r²SCAN": 0.03, "PBEsol": -0.01, "LDA": -0.02, "HSE06": 0.0}, "about_the_edges": "Against the vacuum beside each face. The film's own edges are its last filled and first empty levels, wherever in the film they lie. The crystal's edges are those of the bulk, placed by the mean potential at the middle layers' cations, so they leave out surface states and confinement.", "the_film's_own_edges": {"r²SCAN+rVV10": {"top": {"ionisation_energy": 6.38, "electron_affinity": 2.5}, "bottom": {"ionisation_energy": 6.36, "electron_affinity": 2.48}, "gap": 3.88}, "one-shot HSE06": {"top": {"ionisation_energy": 7.18, "electron_affinity": 2.09}, "bottom": {"ionisation_energy": 7.16, "electron_affinity": 2.07}, "gap": 5.09}, "HSE06": {"top": {"ionisation_energy": 7.13, "electron_affinity": 2.14}, "bottom": {"ionisation_energy": 7.12, "electron_affinity": 2.13}, "gap": 4.99}}, "the_crystal's_edges": {"r²SCAN+rVV10": {"top": {"ionisation_energy": 7.03, "electron_affinity": 2.02}, "bottom": {"ionisation_energy": 7.01, "electron_affinity": 2.0}, "gap": 5.01}, "one-shot HSE06": {"top": {"ionisation_energy": 7.78, "electron_affinity": 1.51}, "bottom": {"ionisation_energy": 7.76, "electron_affinity": 1.49}, "gap": 6.27}, "HSE06": {"top": {"ionisation_energy": 7.74, "electron_affinity": 1.57}, "bottom": {"ionisation_energy": 7.74, "electron_affinity": 1.56}, "gap": 6.18}}}, "r²SCAN+rVV10_structure": {"about": "Coordinations are Hoppe's effective ones, with their weighted bond lengths. An anion's charge is Bader's, with its hydrogens'. A face's anions are those down to 1.2 Å under its outer layer of cations.", "space_group_within_0.05_A": "P1", "its_cut_leaves_two_like_faces": false, "the_crystal": {"coordination": 6.8, "bond_A": 2.131, "bader_charge_e": 2.66, "anions": ["4 O on 3 cations at 2.10 Å, -1.32 e", "4 O on 4 cations at 2.17 Å, -1.34 e"]}, "layers_of_cations_from_the_top": {"coordination": [5.8, 6.6, 6.8, 5.5], "bond_A": [2.095, 2.13, 2.133, 2.077], "bader_charge_e": [2.62, 2.66, 2.66, 2.62]}, "spacings_between_them_A": [2.475, 2.52, 2.414], "their_changes_from_the_crystal's_percent": [-1.7, 0.0, -4.2], "each_face's_anions_and_any_foreign_ones_inside": {"top": ["1 O on 2 cations at 2.00 Å, -1.25 e", "2 O on 3 cations at 2.15 Å, -1.35 e", "1 OH on 2 cations at 2.17 Å, -0.67 e"], "bottom": ["2 O on 2 cations at 1.99 Å, -1.28 e", "1 O on 4 cations at 2.20 Å, -1.36 e", "1 OH on 2 cations at 2.23 Å, -0.70 e"]}, "cell_A": [[5.015, 0.0, 0.0], [0.0, 5.225, 0.0], [0.0, 0.0, 24.7]], "fractional_positions": {"H": "0.5654 0.3923 0.7174; 0.2876 0.3922 0.2826", "O": "0.4827 0.2773 0.6919; 0.5205 0.7674 0.6860; 0.9313 0.3646 0.6168; 0.0669 0.8633 0.6154; 0.4570 0.2315 0.5892; 0.5435 0.7371 0.5844; 0.0893 0.6176 0.5144; 0.9211 0.1176 0.5120; 0.4607 0.2558 0.4887; 0.5491 0.7559 0.4839; 0.0885 0.8750 0.4166; 0.9071 0.3882 0.4164; 0.4405 0.2381 0.3886; 0.5341 0.7361 0.3776; 0.8790 0.0964 0.3299; 0.0713 0.6286 0.3116; 0.4303 0.2642 0.2869", "Hf": "0.7070 0.0140 0.6393; 0.2972 0.5383 0.6372; 0.7486 0.4542 0.5393; 0.2661 0.9637 0.5369; 0.2742 0.5286 0.4375; 0.7281 0.0309 0.4345; 0.2381 0.9674 0.3385; 0.7451 0.4445 0.3381"}}, "notes_on_the_results": {"doubts": ["The bare film leaves this phase, so the energy of the change from it includes that, and is only rough. "]}, "run_times": ["a crystal's r²SCAN+rVV10 relaxation in VASP, with steps from PET-MAD, 6 runs (12 atoms): 264 to 519 s each on 8 vCPUs (AMD EPYC).", "a search of the faces with the learned potential PET-MAD, 5 runs (24 to 27 atoms): 176 to 551 s each on 16 vCPUs (AMD EPYC, Intel Xeon).", "a film's r²SCAN+rVV10 relaxation in VASP, with steps from PET-MAD, 8 runs (24 to 27 atoms): 166 to 2,122 s each on 16 vCPUs (AMD EPYC, Intel Xeon).", "relaxations with the learned potential PET-MAD, 2 runs (24 to 27 atoms): 22 to 37 s each on 8 vCPUs (AMD EPYC, Intel Xeon).", "a film's single points in VASP, in r²SCAN+rVV10, r²SCAN, PBEsol and the LDA, with Bader's charges by critic2, 2 runs (24 to 27 atoms): 231 to 350 s each on 16 vCPUs (AMD EPYC, Intel Xeon).", "a film's one-shot HSE06 single point in VASP, after one in r²SCAN+rVV10, 2 runs (24 to 27 atoms): 176 to 233 s each on 16 vCPUs (AMD EPYC, Intel Xeon).", "a film's HSE06 single point in VASP, after one in r²SCAN+rVV10, 2 runs (24 to 27 atoms): 1,002 to 1,152 s each on 16 vCPUs (AMD EPYC).", "a crystal's single points in VASP, in r²SCAN+rVV10, r²SCAN, PBEsol and the LDA, with Bader's charges by critic2, 2 runs (12 atoms): 144 to 257 s each on 8 vCPUs (AMD EPYC).", "a crystal's one-shot HSE06 single point in VASP, after one in r²SCAN+rVV10, 3 runs (12 atoms): 109 to 135 s each on 8 vCPUs (AMD EPYC).", "a crystal's HSE06 single point in VASP, after one in r²SCAN+rVV10 (12 atoms): 427 s on 16 vCPUs (AMD EPYC).", "a crystal's HSE06 single point in VASP, after one in r²SCAN+rVV10, 2 runs (12 atoms): 583 to 599 s each on 32 vCPUs (AMD EPYC).", "a crystal's r²SCAN+rVV10 relaxation in VASP, with steps from PET-MAD, 3 runs (12 to 24 atoms): 415 to 482 s each on 16 vCPUs (AMD EPYC).", "a crystal's single points in VASP, in r²SCAN+rVV10, r²SCAN, PBEsol and the LDA, with Bader's charges by critic2 (12 atoms): 176 s on 16 vCPUs (AMD EPYC).", "a molecule's r²SCAN+rVV10 relaxation in VASP, and its single points in the other functionals (3 atoms): 457 s on 16 vCPUs (AMD EPYC)."]}